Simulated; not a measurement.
{"formula": "NaAlCr2O8", "space_group": "C2/m", "property": "relaxed structure and formation energy", "method": {"name": "r²SCAN", "program": "dft", "known_error": "On oxides and halides in our tests, it missed measured formation enthalpies by 0.07 eV per atom and volumes by 1% on average. Its competing phases and elements may have used any of our builds. Put on one zero, their energies agreed within 0.13 meV per atom in nine of ten, but about one magnetic run in fifty ended in another state."}, "notes": ["The hull is built from a list of measured and predicted phases of these elements, in the same method. Most of those were relaxed by a learned potential and then loosely by DFT, which in a few left the potential's cell as it was.", "In our tests the cohesive energies of 22 transition metals missed by 0.4 eV per atom on average, and a compound carries its elements' errors in proportion.", "A label such as O1 counts that element's sites, in the structure's order.", "Through its 6 O, Na shares edges with 2 Al, and corners with 6 Cr. Through its 6 O, Al shares edges with 2 Na, and corners with 6 Cr. Through its 4 O, Cr shares corners with 3 Na and 3 Al.", "The formation energy is relative to bcc Na, fcc Al, antiferromagnetic bcc Cr and O₂ molecules.", "Our list of phases has no other structure of this formula, so none was compared.", "The gap in r²SCAN is typically 20 to 30% too narrow, by our tests."], "values": {"formation_energy_eV_per_atom": -2.19, "energy_above_hull_meV_per_atom": 0, "cohesive_energy_eV_per_atom": 5.05, "band_gap_eV": 2.45, "gap_is_direct": false, "least_direct_gap_eV": 2.51, "density_g_per_cm3": 3.06, "volume_Å3_per_atom": 12.75, "magnetic_order": "none", "dimensions_of_bonding": 3, "is_polar": false, "nearest_neighbours_Å": {"Cr–O": 1.59, "Al–O": 1.88, "Na–O": 2.43}, "neighbours": {"Na": "6 O (4 at 2.43 and 2 at 2.45 Å)", "Al": "6 O (2 at 1.88 and 4 at 1.90 Å) [AlO₆ octahedron]", "Cr": "4 O (1 at 1.59, 1 at 1.63 and 2 at 1.67 Å) [CrO₄ tetrahedron]", "O1": "1 Cr at 1.63 Å and 1 Al at 1.88 Å (Cr–O–Al 148°)", "O2": "1 Cr at 1.59 Å and 1 Na at 2.45 Å", "O3": "1 Cr at 1.67 Å, 1 Al at 1.90 Å (Cr–O–Al 136°) and 1 Na at 2.43 Å"}, "shortest_distances_of_other_pairs_Å": {"Al–Cr": 3.31, "Na–Al": 3.38, "Na–Cr": 3.47, "Cr–Cr": 3.86}, "lowest_mixture_of_other_formulas": [{"formula": "NaCr3O8", "space_group": "C2/m", "share_of_atoms": 0.5, "formation_energy_eV_per_atom": -2.023, "structure_is_from": "the Materials Project"}, {"formula": "Na2Cr2O7", "space_group": "P-1", "share_of_atoms": 0.229, "formation_energy_eV_per_atom": -1.956, "structure_is_from": "the Materials Project"}, {"formula": "Al2O3", "space_group": "R-3c", "share_of_atoms": 0.208, "formation_energy_eV_per_atom": -3.308, "structure_is_from": "the Materials Project"}, {"formula": "O2", "space_group": "C2/m", "share_of_atoms": 0.062, "formation_energy_eV_per_atom": -0.028, "structure_is_from": "the Materials Project"}], "energy_above_that_mixture_meV_per_atom": -39}, "structure": {"cell": {"a": 8.407, "b": 5.381, "c": 6.765, "beta": 90.76}, "sites": [["Na", "2a", 0, 0, 0], ["Al", "2c", 0, 0, 0.5], ["Cr", "4i", 0.3607, 0, 0.725], ["O", "4i", 0.2201, 0, 0.5568], ["O", "4i", 0.2872, 0, 0.9397], ["O", "8j", 0.0289, 0.2437, 0.3014]], "relaxed_in": "r²SCAN", "before_relaxation": {"source": "a calculated one from the Open Quantum Materials Database", "space_group": "C2/m", "cell": {"a": 8.077, "b": 5.375, "c": 6.614, "beta": 92.07}, "sites": [["Na", "2a", 0, 0, 0], ["Al", "2c", 0, 0, 0.5], ["Cr", "4i", 0.3709, 0, 0.7266], ["O", "4i", 0.2313, 0, 0.5384], ["O", "4i", 0.2865, 0, 0.9431], ["O", "8j", 0.0128, 0.2414, 0.2935]]}}, "notes_on_the_results": {"notes": ["DFT reaches this structure both by itself and after a learned potential has taken the relaxation's first steps. No distortion of lower symmetry was looked for, except any that an order of spins or orbitals brings, so the crystal may be unstable against one.", "The relaxed crystal is itself among the listed phases, one from OQMD.", "No moments survive from a start with parallel spins.", "The band gap is indirect, from the zone-boundary point k = (0, 0, 0.5) to the zone-boundary point k = (1, 0, 0). The least direct gap lies at the zone-boundary point k = (1, 0, 0). Here k is in the reciprocal axes of the conventional cell."]}, "run_times": {"relaxation_and_ground_state": ["The learned potential PET-OMat, first guess at the structure, which DFT may not use (12 atoms): 10 s on 4 vCPUs (AMD EPYC).", "r²SCAN single point, 3 runs (12 atoms): from 12 s (64 k-points, spin-polarised) to 20 s (240 k-points) on 4 vCPUs (Intel Xeon), summing to 52 s.", "r²SCAN relaxation, 2 runs (12 atoms): 17 s (64 k-points, 7 steps) and 18 s (48 k-points, 6 steps) on 4 vCPUs (Intel Xeon).", "r²SCAN single point with band energies (12 atoms, 60 k-points, bands at 129 k-points): 6 s on 16 vCPUs (Intel Xeon).", "r²SCAN single point with band energies, 2 runs (12 atoms, 60 k-points): 10 s (bands at 10 k-points) and 11 s (bands at 30 k-points) on 4 vCPUs (Intel Xeon).", "Together these used 9.5 vCPU-minutes."]}}